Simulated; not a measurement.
{"material": "amorphous SiO₂/largely crystalline HfO₂ with an oxide layer of 50% Mg and 50% U", "family": "dipole layers between amorphous silica and largely crystalline hafnia", "design": {"dopant": "U", "codopant": "Mg", "share": 50}, "added_cations_1e14_per_cm2": {"Mg": 3.63, "U": 3.63}, "method": "Learned potentials made this structure. NEP89 quenched the two films, and PET-MAD relaxed them, and then, with every mass set to 25 u, melted the middle of the stack at 5000 K, held it at 3200 K for 4.5 ps, cooled it to 1400 K in 9 ps and then to 100 K, and relaxed it. r²SCAN at 500 eV (PAW, Γ point, dipole correction) then relaxed it for up to 12 steps, towards 0.12 eV/Å. Atoms tagged 0 stayed where the potentials put them, and those tagged 2 moved as one body. The undoped stacks' and crystalline oxides' values were calculated beforehand in the DFT code, with the same PAW files. A threshold shift is the vacuum step of a blank, which is the same stack with a layer of HfO₂, less this stack's.", "check_against_measurements": "This method missed its check: for six elements, differences between mean shifts were 0.32 V off, where 0.25 was allowed and predicting no change gives 0.44. That supports a large change's direction, and not its size. The other quantities are unchecked. No measured shift was compared for U.", "limits": "There is no silicon channel, gate metal or fixed charge, and the layer was put at the interface by hand. The potentials have no explicit long-range electrostatics. PET-MAD's energies favour large dipoles more than r²SCAN's do, so it probably exaggerates differences between layers. The slab's free faces can set its gap. The melt's height is fixed by an assumed volume for each oxide, which the added thickness mostly repeats.", "note": "This is one small glass. Its step scatters from glass to glass by 0.6 to 1.2 V, depending on the layer, so only the mean of many is a prediction. A state's shares are as the DFT code divides it among the atoms, and another division would give other shares.", "zero_of_the_shifts": "The blank only adds HfO₂ to HfO₂, which should shift nothing, yet its vacuum step lies 0.26 ± 0.05 V from that of the stack with no layer, for an unknown cause. So the zero of these shifts is unsure by about that much, and those from the blank were mostly more negative than the measured ones.", "threshold_shift_of_all_cells_V": {"mean": -0.366, "standard_error": 0.068, "cells": 126, "mean_from_the_stack_with_no_layer": -0.092}, "r2SCAN": {"vacuum_step_hafnia_less_silica_eV": -2.085, "slab_gap_eV": 1.49, "highest_filled_state_shares": {"O": 0.94, "Si": 0.03, "Hf": 0.0, "Mg": 0.01, "U": 0.02}, "lowest_empty_state_shares": {"O": 0.11, "Si": 0.0, "Hf": 0.01, "Mg": 0.0, "U": 0.88}, "threshold_shift_V": 0.158, "largest_force_left_eV_per_angstrom": 0.232, "dopants": {"Mg": {"effective_coordination_number": 4.03, "oxygen_bond_angstrom": 2.003, "share_of_its_oxygens_on_Si": 0.43, "share_of_its_oxygens_on_Hf": 0.5}, "U": {"effective_coordination_number": 4.68, "oxygen_bond_angstrom": 2.033, "share_of_its_oxygens_on_Si": 0.23, "share_of_its_oxygens_on_Hf": 0.59}}, "Si_O_Si_bridges": 42, "oxygens_on_one_Si": 12, "O_O_bonds": 0}, "structure_from_the_learned_potentials": {"cell_angstrom": [10.5, 10.5, 29.0], "elements": "O O O O Si O O Si Si Si O O Si O O O O Si Si O O O O O Si Si O Si O O O O O Si Si Si O Si Si Si Si O O O O O O Si O O O O O O O O O O Si Si Si O O Si O O Si O O O Si O O O O O Hf O O Hf O O O O Hf O O O O O O O Hf O Hf O Hf O O Hf O O Hf Hf Hf Hf O Hf Hf O O Hf O O Hf O O O O O O Hf Hf O Hf O O O O O Hf Hf Hf O O Hf O Hf O O Hf O O O Mg O O O O U O O O O O Mg O Mg U U O O Mg O U O O O", "tags": "101101000001100010010001011001010111111110001101100101011110111010010001211112222122122111112211122211121112211212122121211121121212222212211222111111111111111111111111", "positions_angstrom": [[2.439, 6.472, 10.267], [8.428, 9.501, 7.305], [1.255, 2.604, 9.481], [0.582, 5.914, 16.468], [6.46, 1.243, 5.829], [8.028, 2.331, 13.225], [7.334, 5.438, 5.546], [0.918, 10.482, 6.343], [5.293, 10.36, 8.073], [8.407, 6.592, 6.004], [3.147, 2.494, 5.912], [1.105, 3.846, 11.938], [7.55, 8.204, 11.26], [2.041, 4.934, 5.882], [6.105, 4.55, 7.795], [6.341, 0.931, 7.421], [5.144, 10.405, 9.662], [0.314, 2.493, 8.156], [7.405, 8.448, 8.001], [1.991, 10.072, 9.845], [0.814, 1.424, 7.065], [8.409, 8.034, 5.174], [5.873, 8.886, 7.612], [4.721, 5.242, 10.0], [0.693, 5.272, 6.75], [4.99, 9.362, 10.895], [5.675, 1.78, 11.894], [3.574, 0.929, 5.957], [9.287, 2.164, 8.549], [5.36, 2.733, 9.501], [3.861, 0.274, 7.433], [3.769, 9.914, 11.823], [2.281, 0.068, 5.445], [0.655, 9.477, 9.137], [2.163, 5.489, 16.385], [0.167, 5.194, 12.004], [7.125, 6.774, 11.779], [0.999, 6.533, 9.552], [9.107, 1.247, 9.882], [7.892, 3.868, 12.513], [2.272, 10.358, 11.416], [7.872, 6.982, 7.496], [10.147, 10.115, 5.394], [5.003, 0.852, 5.159], [6.353, 9.275, 11.748], [0.363, 8.002, 9.666], [0.218, 3.897, 7.414], [6.478, 2.296, 10.592], [4.358, 2.118, 14.355], [9.927, 5.966, 5.979], [1.153, 6.205, 7.977], [4.602, 7.918, 10.26], [7.592, 0.254, 5.168], [1.235, 9.396, 12.231], [3.555, 4.084, 7.922], [7.53, 1.128, 10.145], [8.957, 8.677, 11.976], [7.424, 3.585, 10.972], [0.944, 2.478, 11.089], [6.264, 4.364, 6.164], [3.987, 6.491, 10.74], [9.882, 10.367, 9.568], [10.497, 5.598, 10.426], [4.898, 4.13, 8.836], [9.901, 1.943, 11.136], [6.743, 2.852, 5.714], [3.355, 4.049, 6.297], [4.072, 6.423, 12.362], [0.94, 9.397, 7.547], [4.732, 4.597, 5.608], [8.635, 9.6, 5.696], [7.596, 8.428, 9.617], [4.374, 9.406, 22.026], [0.515, 7.242, 19.604], [2.907, 5.897, 17.803], [8.506, 4.063, 20.218], [10.448, 4.082, 16.992], [7.143, 0.66, 23.786], [1.845, 9.404, 21.82], [0.603, 2.406, 23.408], [7.143, 7.662, 23.797], [8.499, 3.761, 17.634], [7.142, 4.155, 23.792], [4.7, 4.16, 23.834], [4.347, 8.738, 19.034], [4.699, 7.654, 23.837], [4.378, 2.408, 22.021], [5.541, 7.27, 19.586], [9.722, 9.667, 19.168], [0.159, 2.137, 17.98], [2.998, 4.126, 20.241], [4.857, 4.335, 16.357], [5.848, 2.407, 23.414], [9.621, 9.406, 22.029], [6.335, 0.37, 16.853], [5.816, 10.162, 19.22], [5.731, 1.773, 20.087], [4.701, 0.659, 23.837], [7.094, 5.915, 21.837], [5.846, 9.406, 23.418], [1.837, 0.952, 15.843], [0.735, 4.343, 18.893], [2.626, 9.659, 16.312], [0.598, 5.907, 23.41], [8.944, 2.363, 19.09], [0.992, 9.123, 19.784], [0.225, 9.646, 16.616], [3.26, 7.656, 22.306], [5.842, 5.907, 23.418], [6.602, 5.784, 17.678], [9.052, 7.927, 14.677], [8.507, 7.658, 22.319], [4.24, 8.192, 17.127], [7.092, 9.408, 21.833], [6.928, 5.86, 19.714], [4.377, 5.908, 22.018], [9.955, 4.16, 23.839], [0.906, 0.886, 20.108], [1.896, 7.66, 23.784], [8.155, 7.51, 20.098], [9.623, 5.91, 22.025], [1.91, 5.869, 19.602], [7.816, 9.318, 19.227], [2.997, 7.729, 20.203], [3.263, 4.158, 22.302], [7.867, 0.922, 20.142], [3.135, 2.516, 18.03], [1.85, 2.409, 21.82], [6.001, 3.87, 19.55], [1.896, 4.154, 23.777], [6.37, 3.716, 17.418], [3.265, 0.657, 22.303], [8.511, 4.159, 22.317], [9.956, 0.658, 23.837], [9.625, 2.41, 22.025], [0.601, 9.404, 23.41], [3.164, 6.137, 15.292], [8.513, 0.658, 22.314], [1.896, 0.654, 23.774], [3.752, 0.967, 20.226], [4.958, 6.374, 16.466], [1.847, 5.913, 21.824], [9.954, 7.655, 23.841], [7.098, 2.412, 21.831], [5.937, 6.163, 13.142], [7.251, 9.035, 17.292], [9.95, 0.007, 14.17], [9.241, 4.729, 12.642], [4.321, 0.236, 16.452], [10.398, 8.609, 13.534], [2.362, 9.546, 18.369], [1.93, 8.55, 14.703], [6.714, 10.422, 14.926], [0.797, 6.414, 12.891], [6.698, 2.338, 15.874], [7.261, 8.502, 15.294], [5.768, 1.914, 18.146], [2.624, 6.939, 13.617], [6.17, 1.965, 13.917], [2.043, 2.301, 19.495], [1.978, 1.411, 11.734], [1.912, 3.884, 16.16], [3.256, 2.382, 16.007], [9.935, 2.658, 15.524], [10.176, 0.845, 16.112], [8.305, 1.023, 17.564], [5.967, 7.044, 14.945], [6.6, 4.32, 13.384]]}, "structure_after_r2SCAN": {"cell_angstrom": [10.5, 10.5, 29.0], "elements": "O O O O Si O O Si Si Si O O Si O O O O Si Si O O O O O Si Si O Si O O O O O Si Si Si O Si Si Si Si O O O O O O Si O O O O O O O O O O Si Si Si O O Si O O Si O O O Si O O O O O Hf O O Hf O O O O Hf O O O O O O O Hf O Hf O Hf O O Hf O O Hf Hf Hf Hf O Hf Hf O O Hf O O Hf O O O O O O Hf Hf O Hf O O O O O Hf Hf Hf O O Hf O Hf O O Hf O O O Mg O O O O U O O O O O Mg O Mg U U O O Mg O U O O O", "tags": "101101000001100010010001011001010111111110001101100101011110111010010001211112222122122111112211122211121112211212122121211121121212222212211222111111111111111111111111", "positions_angstrom": [[2.358, 6.406, 10.296], [8.428, 9.501, 7.305], [1.236, 2.563, 9.502], [0.372, 5.676, 16.36], [6.46, 1.243, 5.829], [7.893, 2.222, 13.15], [7.334, 5.438, 5.546], [0.918, 10.482, 6.343], [5.293, 10.36, 8.073], [8.407, 6.592, 6.004], [3.147, 2.494, 5.912], [1.024, 3.787, 11.936], [7.439, 8.095, 11.226], [2.041, 4.934, 5.882], [6.105, 4.55, 7.795], [6.341, 0.931, 7.421], [5.109, 10.372, 9.665], [0.314, 2.493, 8.156], [7.405, 8.448, 8.001], [1.942, 10.018, 9.865], [0.814, 1.424, 7.065], [8.409, 8.034, 5.174], [5.873, 8.886, 7.612], [4.694, 5.218, 10.01], [0.693, 5.272, 6.75], [4.912, 9.32, 10.884], [5.57, 1.677, 11.81], [3.574, 0.929, 5.957], [9.287, 2.164, 8.549], [5.302, 2.693, 9.45], [3.861, 0.274, 7.433], [3.699, 9.856, 11.836], [2.281, 0.068, 5.445], [0.615, 9.438, 9.126], [1.943, 5.227, 16.285], [0.043, 5.099, 11.94], [6.982, 6.681, 11.76], [0.938, 6.494, 9.545], [9.071, 1.212, 9.846], [7.778, 3.763, 12.466], [2.187, 10.275, 11.441], [7.872, 6.982, 7.496], [10.147, 10.115, 5.394], [5.003, 0.852, 5.159], [6.28, 9.192, 11.732], [0.304, 7.962, 9.651], [0.218, 3.897, 7.414], [6.41, 2.216, 10.522], [4.198, 1.934, 14.245], [9.927, 5.966, 5.979], [1.153, 6.205, 7.977], [4.505, 7.883, 10.245], [7.592, 0.254, 5.168], [1.151, 9.283, 12.222], [3.555, 4.084, 7.922], [7.49, 1.076, 10.094], [8.892, 8.488, 11.908], [7.318, 3.515, 10.929], [0.885, 2.407, 11.096], [6.264, 4.364, 6.164], [3.915, 6.448, 10.724], [9.84, 10.329, 9.552], [10.413, 5.531, 10.372], [4.898, 4.13, 8.836], [9.836, 1.896, 11.125], [6.743, 2.852, 5.714], [3.355, 4.049, 6.297], [3.98, 6.344, 12.342], [0.94, 9.397, 7.547], [4.732, 4.597, 5.608], [8.635, 9.6, 5.696], [7.546, 8.377, 9.614], [3.986, 8.962, 21.871], [0.148, 6.823, 19.415], [2.669, 5.585, 17.729], [8.185, 3.378, 20.076], [10.158, 3.841, 16.814], [6.754, 0.216, 23.631], [1.457, 8.961, 21.665], [0.214, 1.963, 23.253], [6.754, 7.219, 23.643], [8.286, 3.498, 17.473], [6.754, 3.712, 23.637], [4.311, 3.717, 23.68], [3.806, 8.73, 19.01], [4.311, 7.211, 23.682], [3.99, 1.965, 21.866], [5.191, 7.312, 19.459], [9.242, 9.195, 18.998], [0.027, 1.89, 17.598], [2.62, 3.707, 20.096], [4.673, 4.194, 16.297], [5.459, 1.963, 23.26], [9.233, 8.962, 21.874], [6.086, 0.161, 16.718], [5.441, 9.988, 19.205], [5.449, 1.444, 19.976], [4.312, 0.215, 23.682], [6.706, 5.472, 21.682], [5.458, 8.962, 23.263], [1.646, 0.756, 15.634], [0.458, 3.96, 18.76], [2.3, 9.44, 16.23], [0.209, 5.463, 23.256], [8.764, 1.852, 18.939], [0.463, 8.685, 19.655], [0.017, 9.452, 16.319], [2.871, 7.213, 22.151], [5.454, 5.464, 23.263], [6.34, 5.65, 17.635], [8.849, 7.768, 14.559], [8.118, 7.215, 22.164], [3.755, 8.012, 17.143], [6.704, 8.964, 21.678], [6.28, 5.714, 19.65], [3.988, 5.465, 21.863], [9.567, 3.717, 23.684], [0.057, 0.951, 19.832], [1.508, 7.216, 23.629], [7.779, 7.097, 20.027], [9.234, 5.467, 21.87], [1.607, 5.495, 19.463], [7.308, 8.899, 19.203], [2.632, 7.36, 20.044], [2.874, 3.714, 22.148], [7.59, 0.468, 20.003], [2.969, 2.156, 17.974], [1.461, 1.966, 21.665], [5.547, 3.752, 19.438], [1.508, 3.71, 23.622], [6.195, 3.577, 17.376], [2.876, 0.213, 22.148], [8.122, 3.715, 22.163], [9.568, 0.215, 23.682], [9.237, 1.967, 21.87], [0.213, 8.961, 23.255], [2.944, 5.926, 15.226], [8.125, 0.214, 22.16], [1.508, 0.211, 23.619], [3.274, 0.459, 20.053], [4.678, 6.236, 16.44], [1.458, 5.47, 21.669], [9.565, 7.211, 23.687], [6.71, 1.969, 21.676], [5.796, 6.04, 13.116], [6.827, 8.802, 17.221], [9.688, -0.15, 13.916], [9.117, 4.638, 12.572], [4.067, 0.031, 16.518], [10.257, 8.438, 13.465], [1.828, 9.389, 18.328], [1.78, 8.345, 14.621], [6.499, 10.249, 14.814], [0.644, 6.323, 12.846], [6.408, 2.173, 15.778], [7.051, 8.312, 15.211], [5.91, 1.709, 18.128], [2.501, 6.774, 13.546], [6.022, 1.831, 13.819], [1.653, 1.945, 19.249], [1.879, 1.326, 11.781], [1.719, 3.638, 16.062], [3.06, 2.183, 15.884], [9.738, 2.538, 15.24], [9.969, 0.704, 15.814], [8.226, 0.712, 17.23], [5.706, 6.901, 14.929], [6.483, 4.201, 13.349]]}, "run_times": ["melt and quench of 2 cells with the learned potential PET-MAD, 64 runs (168 atoms): 2,465 to 4,937 s each on 4 vCPUs (AMD EPYC, Intel Xeon).", "r²SCAN relaxation, 128 runs (168 atoms): 427 to 2,432 s each on 16 vCPUs (AMD EPYC, Intel Xeon).", "HSE06 single point, 4 runs (168 atoms): 837 to 1,033 s each on 16 vCPUs (AMD EPYC)."]}